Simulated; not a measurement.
{"formula": "C9H10EuNO12", "space_group": "P-1", "property": "Mössbauer parameters", "of": {"nucleus": "151Eu"}, "method": {"name": "r²SCAN+rVV10", "program": "dft", "known_error": "In our tests its isomer shifts missed 26 measured ones by 1.3 mm/s on average, of a range of 14."}, "notes": ["The parameters are for atoms at rest. Velocities are for the γ ray of 21.54 keV. The coupling is eQVzz, for the ground level's tabulated quadrupole moment Q of +903 mb (Stone, IAEA, INDC(NDS)-0833, 2021).", "The isomer shift is against EuF₃, from the density at the nucleus by a straight line that is fitted to the measured shifts of 26 sites. It spreads the shifts of Eu(II) about half as widely again as they are measured. For Eu(III) it has held only in oxides and a fluoride. Beside Cl and Br, r²SCAN left that ion partly divalent, and its shift 4 mm/s too low. We haven't compared this nucleus's calculated couplings with measured ones.", "Spin–orbit coupling is left out, which can move the gradients at and beside Eu. In our tests it moved some heavy elements' by next to nothing, and Bi's in Bi₂Se₃ by over half.", "The gradients are those of the magnetic state, whose order, uneven filling of the orbitals or slight distortion can give a site a gradient or an asymmetry that the structure's symmetry forbids.", "The remaining notes are on the crystal's structure and ground state.", "r²SCAN puts Eu's filled 4f levels too high, which narrows the gap of a compound of divalent Eu or closes it, and its volume can be 5% too small. It also binds trivalent Eu too weakly, by about 0.6 eV for each Eu atom beyond its usual error, in our test against measurement.", "Beside the open 4f shell of trivalent Ce, Eu or Yb, the gap in r²SCAN+rVV10 usually opens at the 4f levels, and was 4 to 8 times too narrow in our tests on five oxides.", "r²SCAN+rVV10 can choose the wrong magnetic order, or give one to a crystal that really has none."], "caution": "The crystal's structure or ground state is in some doubt; see the notes after the results.", "structure": {"cell": {"a": 8.688, "b": 9.438, "c": 8.945, "alpha": 75.24, "beta": 86.19, "gamma": 66.82}, "sites": [["N", "2i", 0.0491, 0.2379, 0.4469], ["H", "2i", 0.2107, 0.95, 0.924], ["H", "2i", 0.2131, 0.6489, -0.0018], ["H", "2i", 0.2417, 1.0055, 0.0653], ["H", "2i", 0.3618, 0.608, 0.8229], ["H", "2i", 0.3666, 0.6924, 0.3479], ["H", "2i", 0.3063, 0.2621, -0.0659], ["H", "2i", 0.3346, 0.4555, 0.9327], ["H", "2i", 0.4097, 0.0295, 0.849], ["H", "2i", 0.4375, 0.1337, 0.6879], ["H", "2i", 0.5057, 0.8112, 1.004], ["Eu", "2i", 0.3224, 0.1864, 0.3115], ["C", "2i", -0.0117, 0.1187, 0.2652], ["C", "2i", 0.0227, 0.2976, 0.5701], ["C", "2i", 0.0651, 0.8015, 0.6035], ["C", "2i", 0.1275, 0.6723, 0.354], ["C", "2i", 0.1587, 0.6065, 0.2145], ["C", "2i", 0.1744, 0.3055, 0.6335], ["C", "2i", 0.2181, 0.7784, 0.5328], ["C", "2i", 0.2494, 0.7111, 0.4067], ["C", "2i", 0.35, 0.8209, 0.5878], ["O", "2i", 0.1017, 0.9408, 0.7728], ["O", "2i", 0.1694, 0.3265, 0.7649], ["O", "2i", 0.1666, 0.7073, 0.0904], ["O", "2i", 0.128, 0.1161, 0.2079], ["O", "2i", 0.186, 0.4658, 0.2234], ["O", "2i", 0.2978, 0.9584, 0.981], ["O", "2i", 0.2819, 0.5704, 0.886], ["O", "2i", 0.3022, 0.2765, 0.5485], ["O", "2i", 0.3695, 0.9448, 0.5156], ["O", "2i", 0.4485, 0.7216, 0.6986], ["O", "2i", 0.3793, 0.2562, 0.0168], ["O", "2i", 0.4954, 0.0408, 0.7732]], "relaxed_in": "r²SCAN+rVV10", "starting_structure": "a measured one from the Crystallography Open Database"}, "values": {"sites": {"Eu": {"isomer_shift_mm_per_s": 0.8, "quadrupole_coupling_mm_per_s": null}}}, "ground_state": {"method": "r²SCAN+rVV10", "program": "dft", "energy_above_hull_meV_per_atom": 112, "magnetic_order": "ferromagnetic", "kind_of_order_is_decided_in_this_method": false}, "notes_on_the_results": {"notes": ["At Eu the calculation gives a quadrupole coupling eQVzz of +16.78 mm/s, from Vzz = +13.4 at 48° to its shortest bond (to O) and η = 0.83, with Vzz in 10²¹ V/m².", "No quadrupole coupling is given as a value, since the f shell isn't half full, and this calculation can't be relied on for which of its orbitals are filled.", "No hyperfine field is given, since in our tests at Eu and Gd its contact part was 3 to 8 times the whole measured field.", "The remaining notes are on the crystal's structure and ground state.", "The crystal's relaxation moved far from the starting structure.", "Its Eu has a moment of about 6 μB, which marks it as trivalent, or nearly so. The real trivalent ion has no moment in its ground state, since its orbital moment, which is left out here, cancels its spin. r²SCAN+rVV10 also puts its one empty majority-spin 4f level at or just above the Fermi level, which closes any real gap or makes it far too narrow.", "The magnetic order is undecided, since the lowest states are too close to rank with confidence."]}, "run_times": {"this_property": ["r²SCAN+rVV10 single point with electric field gradients (66 atoms, 80 k-points, spin-polarised): 4.0 min on 16 vCPUs (AMD EPYC)."]}}